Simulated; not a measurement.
{"formula": "BiGa2Al(BO3)4", "space_group": "C2", "property": "phonon spectrum", "method": {"name": "harmonic phonons by finite displacements in r²SCAN", "program": "The DFT code for the forces and phonopy 4.13 for the interpolation, with our own scripts for the force constants and sums", "known_error": "In our tests of r²SCAN on insulators without moments, the highest optical frequency at Γ, without any longitudinal shift, was typically 1.3% from the measured one (91 crystals) and the entropy at 298 K 1.2% (62), with nine in ten within about 6 and 4%, but one soft polar mode was 30% too low."}, "notes": ["The force constants are from frozen waves at 6 distinct wavevectors, on a superlattice that is at least 11 Å across.", "The LO–TO splitting is from Born charges and ε∞ found by perturbation theory with r²SCAN.", "The optical frequencies at Γ are without the shift of the longitudinal modes.", "The sums over the modes are given whether or not the crystal survives to each temperature, and leave out anharmonicity and thermal expansion.", "An instability between the calculated wavevectors could be missed, as could a weak one to a uniform strain.", "The Debye temperature is that of a Debye spectrum with the same mean frequency, and can lie far from the usual one, which rests on the sound waves.", "The dispersion's lines are in the reciprocal axes of the conventional cell, and run from Γ up to the wave that doubles the primitive cell. A point with * is interpolated, which is least sure for the lowest branches, and can make a real mode imaginary. At ζ = 0 the longitudinal modes have their shift for that direction.", "Wavevectors q are in the reciprocal axes of the conventional cell. After ≡ comes the shortest equivalent one.", "The vibrations are calculated without spin–orbit coupling, which can shift them with such heavy atoms.", "The remaining notes are on the crystal's structure and ground state.", "With spin–orbit coupling a gap in r²SCAN is usually too narrow, so it needn't be nearer the real one than the gap without."], "structure": {"cell": {"a": 7.351, "b": 9.45, "c": 6.007, "beta": 113.42}, "sites": [["Bi", "2a", 0, -0.0005, 0], ["Ga", "4c", 0.2248, 0.2219, 0.5557], ["Al", "2a", 0, 0.554, 0], ["B", "2b", 0, 0.4998, 0.5], ["B", "2b", 0, 0.9442, 0.5], ["B", "4c", 0.222, 0.2776, 0.0556], ["O", "2b", 0, 0.0896, 0.5], ["O", "2b", 0, 0.3535, 0.5], ["O", "4c", 0.0672, 0.5717, 0.3461], ["O", "4c", 0.0919, 0.8763, 0.3731], ["O", "4c", 0.1719, 0.2013, 0.2169], ["O", "4c", 0.1975, 0.421, 0.0286], ["O", "4c", 0.1999, 0.7031, 0.0842]], "relaxed_in": "r²SCAN", "starting_structure": "a calculated one from the Materials Project"}, "values": {"has_imaginary_modes": false, "highest_frequency_cm-1": 1441, "optical_frequencies_at_gamma_cm-1": [57, 88, 93, 142, 171, 173, 188, 202, 207, 213, 220, 230, 238, 263, 265, 280, 290, 294, 322, 338, 356, 357, 375, 393, 401, 410, 420, 431, 437, 444, 474, 485, 511, 589, 593, 642, 643, 648, 650, 680, 680, 683, 736, 737, 763, 950, 972, 984, 1009, 1223, 1226, 1254, 1263, 1284, 1295, 1314, 1335], "highest_longitudinal_frequency_at_gamma_cm-1": 1441, "frequencies_at_zone_boundary_cm-1": {"q = (1/2, 1/2, 0)": [55, 71, 103, 129, 133, 139, 165, 191, 198, 203, 207, 216, 235, 242, 249, 264, 267, 279, 292, 296, 305, 308, 331, 349, 350, 366, 380, 404, 410, 412, 426, 437, 455, 469, 479, 492, 593, 607, 628, 641, 650, 662, 679, 685, 718, 725, 745, 778, 951, 983, 990, 1005, 1225, 1227, 1248, 1270, 1294, 1321, 1331, 1369], "q = (0, 0, 1/2)": [59, 72, 104, 119, 129, 151, 176, 181, 198, 204, 217, 220, 227, 230, 241, 254, 262, 279, 283, 296, 319, 326, 328, 334, 351, 367, 381, 408, 410, 419, 432, 434, 449, 463, 490, 496, 595, 601, 629, 639, 651, 660, 681, 682, 721, 726, 745, 774, 953, 982, 990, 1002, 1216, 1229, 1256, 1278, 1291, 1320, 1321, 1371], "q = (1, 0, 0) ≡ (0, 1, 0)": [65, 82, 106, 115, 144, 161, 170, 184, 198, 217, 223, 240, 241, 254, 256, 266, 267, 282, 296, 301, 312, 314, 333, 343, 355, 367, 383, 390, 412, 415, 428, 428, 441, 442, 461, 484, 593, 610, 620, 645, 655, 676, 681, 684, 686, 733, 751, 771, 961, 982, 987, 1008, 1205, 1215, 1240, 1271, 1297, 1320, 1339, 1429], "q = (1/2, 1/2, 1/2)": [66, 78, 104, 112, 144, 164, 175, 198, 210, 216, 224, 229, 241, 251, 254, 263, 267, 271, 297, 306, 308, 320, 323, 343, 349, 365, 380, 387, 415, 418, 421, 434, 444, 446, 467, 493, 598, 609, 621, 644, 653, 670, 682, 685, 688, 734, 753, 769, 961, 981, 991, 1005, 1196, 1216, 1242, 1281, 1309, 1316, 1324, 1431], "q = (1, 0, 1/2) ≡ (0, 1, 1/2)": [78, 96, 99, 145, 167, 170, 181, 182, 197, 204, 225, 230, 240, 240, 253, 253, 260, 296, 298, 307, 319, 320, 333, 337, 341, 349, 369, 391, 395, 404, 422, 439, 458, 466, 483, 485, 598, 600, 601, 653, 653, 671, 682, 688, 708, 714, 756, 765, 956, 987, 994, 1008, 1195, 1197, 1218, 1272, 1275, 1379, 1387, 1389]}, "dispersion_cm-1": {"(ζ, 0, 0)": {"ζ = 0": [0, 0, 0, 61, 90, 93, 157, 171, 173, 192, 203, 207, 213, 230, 233, 253, 263, 270, 283, 294, 306, 322, 339, 356, 370, 379, 393, 401, 420, 421, 434, 437, 463, 474, 504, 511, 589, 593, 642, 643, 648, 650, 680, 683, 726, 737, 741, 799, 950, 973, 984, 1009, 1226, 1235, 1258, 1263, 1284, 1296, 1314, 1350], "ζ = 1/2*": [64, 82, 92, 114, 145, 158, 163, 169, 187, 205, 211, 221, 231, 239, 243, 257, 268, 272, 289, 303, 308, 313, 327, 343, 361, 376, 382, 394, 405, 424, 425, 439, 447, 463, 485, 499, 589, 604, 620, 648, 649, 664, 681, 684, 714, 731, 746, 789, 954, 982, 984, 1008, 1212, 1228, 1248, 1271, 1296, 1303, 1334, 1373], "ζ = 1": [65, 82, 106, 115, 144, 161, 170, 184, 198, 217, 223, 240, 241, 254, 256, 266, 267, 282, 296, 301, 312, 314, 333, 343, 355, 367, 383, 390, 412, 415, 428, 428, 441, 442, 461, 484, 593, 610, 620, 645, 655, 676, 681, 684, 686, 733, 751, 771, 961, 982, 987, 1008, 1205, 1215, 1240, 1271, 1297, 1320, 1339, 1429]}, "(0, ζ, 0)": {"ζ = 0": [0, 0, 0, 57, 88, 103, 142, 171, 173, 188, 202, 208, 213, 220, 238, 238, 265, 267, 280, 290, 300, 325, 338, 357, 372, 375, 395, 410, 414, 420, 431, 444, 469, 485, 499, 539, 589, 594, 642, 644, 648, 650, 680, 683, 685, 736, 742, 763, 951, 972, 986, 1010, 1223, 1248, 1254, 1265, 1293, 1295, 1335, 1432], "ζ = 1/2*": [49, 61, 86, 98, 112, 168, 168, 174, 184, 194, 204, 216, 223, 238, 240, 267, 268, 282, 286, 297, 302, 320, 329, 341, 363, 372, 389, 390, 416, 419, 431, 441, 445, 467, 483, 510, 592, 609, 629, 646, 651, 659, 682, 684, 685, 734, 746, 767, 953, 977, 993, 1006, 1219, 1226, 1247, 1269, 1297, 1307, 1337, 1431], "ζ = 1": [65, 82, 106, 115, 144, 161, 170, 184, 198, 217, 223, 240, 241, 254, 256, 266, 267, 282, 296, 301, 312, 314, 333, 343, 355, 367, 383, 390, 412, 415, 428, 428, 441, 442, 461, 484, 593, 610, 620, 645, 655, 676, 681, 684, 686, 733, 751, 771, 961, 982, 987, 1008, 1205, 1215, 1240, 1271, 1297, 1320, 1339, 1429]}, "(0, 0, ζ)": {"ζ = 0": [0, 0, 0, 61, 90, 93, 153, 171, 173, 189, 203, 207, 213, 221, 230, 238, 263, 269, 290, 294, 314, 322, 356, 356, 366, 375, 393, 401, 412, 427, 437, 442, 474, 484, 488, 511, 589, 593, 642, 643, 648, 650, 680, 682, 721, 737, 739, 777, 950, 974, 984, 1009, 1226, 1241, 1263, 1268, 1284, 1296, 1314, 1378], "ζ = 1/4*": [46, 55, 87, 91, 103, 133, 166, 179, 183, 197, 206, 209, 215, 221, 233, 249, 259, 276, 286, 298, 313, 325, 344, 352, 356, 369, 393, 403, 412, 420, 428, 443, 465, 473, 487, 507, 592, 597, 633, 643, 649, 653, 681, 683, 722, 730, 743, 776, 952, 977, 987, 1006, 1223, 1230, 1260, 1275, 1289, 1306, 1319, 1375], "ζ = 1/2": [59, 72, 104, 119, 129, 151, 176, 181, 198, 204, 217, 220, 227, 230, 241, 254, 262, 279, 283, 296, 319, 326, 328, 334, 351, 367, 381, 408, 410, 419, 432, 434, 449, 463, 490, 496, 595, 601, 629, 639, 651, 660, 681, 682, 721, 726, 745, 774, 953, 982, 990, 1002, 1216, 1229, 1256, 1278, 1291, 1320, 1321, 1371]}}, "density_of_states": {"bin_width_cm-1": 100, "percent_of_modes": [5, 10, 18, 14, 12, 3, 12, 6, 0, 5, 2, 0, 8, 4, 1]}, "mean_frequency_cm-1": 544, "mean_frequency_by_element_cm-1": {"Bi": 102, "Ga": 237, "Al": 394, "B": 902, "O": 526}, "debye_temperature_of_the_mean_frequency_K": 1044, "widest_gap_cm-1": 180, "branch_groups": [{"branches": 36, "range_cm-1": [0, 539], "kinetic_energy_percent": {"O": 60, "Ga": 16}}, {"branches": 11, "range_cm-1": [582, 756], "kinetic_energy_percent": {"O": 72, "B": 26}}, {"branches": 1, "range_cm-1": [763, 812], "kinetic_energy_percent": {"B": 64, "O": 34}}, {"branches": 1, "range_cm-1": [950, 961], "kinetic_energy_percent": {"O": 98}}, {"branches": 2, "range_cm-1": [972, 994], "kinetic_energy_percent": {"O": 98}}, {"branches": 1, "range_cm-1": [1002, 1010], "kinetic_energy_percent": {"O": 99}}, {"branches": 8, "range_cm-1": [1190, 1441], "kinetic_energy_percent": {"B": 72, "O": 28}}], "zero_point_energy_meV_per_atom": 101.2, "vibrational_free_energy_meV_per_atom": {"50 K": 101, "100 K": 100, "200 K": 94, "298 K": 83, "600 K": 17, "1000 K": -120}, "vibrational_entropy_J_per_K_mol_atoms": {"50 K": 0.7, "100 K": 3.0, "200 K": 8.7, "298 K": 14.1, "600 K": 26.9, "1000 K": 38.3}, "isochoric_heat_capacity_J_per_K_mol_atoms": {"50 K": 1.6, "100 K": 5.3, "200 K": 11.5, "298 K": 15.4, "600 K": 21.0, "1000 K": 23.3}, "isochoric_specific_heat_at_298_K_J_per_g_K": 0.504, "mean_on_site_force_constant_N_per_m": {"Bi": 190, "Ga": 285, "Al": 278, "B": 619, "O": 353}, "rms_displacement_along_one_axis_at_298_K_Å": {"Bi": 0.074, "Ga": 0.061, "Al": 0.063, "B": 0.066, "O": 0.077}, "rms_displacement_along_one_axis_at_0_K_Å": {"Bi": 0.031, "Ga": 0.035, "Al": 0.043, "B": 0.05, "O": 0.054}, "rms_displacement_by_axis_at_298_K_Å": {"Bi": {"a": 0.075, "b": 0.071, "c": 0.072}, "Ga": {"a": 0.062, "b": 0.06, "c": 0.06}, "Al": {"a": 0.062, "b": 0.06, "c": 0.064}, "B": {"a": 0.068, "b": 0.062, "c": 0.064}, "O": {"a": 0.079, "b": 0.072, "c": 0.074}}}, "ground_state": {"method": "r²SCAN", "program": "dft", "energy_above_hull_meV_per_atom": 8, "magnetic_order": "none"}, "notes_on_the_results": {"notes": ["The zone's boundary is listed only where a wave doubles the cell. The softest mode there has 76% of its kinetic energy on Bi and 13% on O. Bi moves furthest.", "The remaining notes are on the crystal's structure and ground state.", "Without spin–orbit coupling, a wide gap in r²SCAN of an oxide of Bi is typically within about 10% of the measured edge of absorption."]}, "run_times": {"this_property": ["r²SCAN single point, 67 runs (20 atoms, 4×4×4 k-mesh): 18 to 28 s each on 4 vCPUs (AMD EPYC), summing to 25 min.", "r²SCAN single point, 215 runs (40 atoms, 32 k-points): 8 to 19 s each on 16 vCPUs (AMD EPYC), summing to 50 min.", "r²SCAN DFPT permittivity and Born charges with their ground state (20 atoms, 45 k-points, further k-points of its own for the field's response): 13 s on 16 vCPUs (AMD EPYC).", "phonopy, phonon spectrum and thermal properties from given force constants (20 atoms): 7 s on 4 vCPUs (AMD EPYC).", "phonopy, phonon density of states from given force constants (20 atoms): 3 s on 4 vCPUs (AMD EPYC).", "phonopy, phonon dispersion from given force constants (20 atoms): 1 s on 4 vCPUs (AMD EPYC).", "Together these used 15 vCPU-hours."]}}